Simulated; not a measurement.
{"material": "amorphous Si₀.₆Hf₀.₄O₂ on Ga₂AsP", "family": "amorphous insulators on silicon, germanium and other cubic channels", "design": {"channel": "Ga2AsP", "host": "Si", "guest": "Hf", "share": 0.4, "nitrogen": 0}, "what": "one periodic stack of amorphous Si₀.₆Hf₀.₄O₂ and Ga₂AsP(001), with two interfaces", "formula": "Ga48Hf18As20O102P20Si27", "method": "A stack is periodic, with two abrupt interfaces on Ga₂AsP(001), and has no native oxide, interlayer, hydrogen or fixed charge. Both of the channel's faces end in Ga. The insulator has just enough extra anions to take the electrons of the faces' cut bonds. The channel is an unstrained, ordered cell of eight atoms, and not a random alloy. The insulator was melted and quenched between the faces by the learned potential PET-MAD, with every mass set to 25 u, under restraints that keep the channel whole, its back bonds free of anions, the anions apart and the film unpolarised. Then r²SCAN relaxed it for up to about eight steps at one k-point, with the channel's inner planes held, and lined up the two sides by the potentials at their atoms. The insulator's edges are medians over 6 cells of the glass alone, which PET-MAD quenched and r²SCAN relaxed. They are from PBE0 with 1/ε∞ of exact exchange, in one snapshot of PET-MAD's zero-point and 300 K vibrations. The channel's edges are HSE06's at r²SCAN's lattice, with the valence edge raised as spin–orbit coupling raises r²SCAN's. The code is our DFT code, but for the channel's lattice and spin–orbit shift and the glass's ε∞, which are VASP's.", "check_against_measurements": {"summary": "This method failed its check, against internal photoemission from one group on 12 channels and photoemission from seven groups on silicon. Between channels, a change in the insulator's conduction edge over the channel's valence edge was 0.68 eV off (root mean square), where 0.5 was allowed and predicting no change gives 0.70. A change of insulator was 0.69 eV off for electrons, against 0.64, and 0.87 for holes, against 0.92. Without silica, both were about twice as far off as predicting no change. Against internal photoemission, the conduction edges of insulators other than silica lay 0.5 eV too low on silicon, on average, and 0.5 eV too high on germanium. Barriers for holes were 0.7 eV too high on average, and Al₂O₃'s and HfO₂'s on silicon 0.9 to 2.3 eV too high. Nine of the alloy channels weren't compared, SiGe among them. The channel's gap, which the barrier for electrons subtracts, is unchecked, as are the density, the permittivity and the bonds.", "properties": {}}, "caveats": ["The potential feels no long-range field, and it sets where the ions near the interface end up, and so the interface's dipole. Melting eight pairs again in r²SCAN moved their mean barriers by up to 0.7 eV, and the standard errors leave that out.", "A stack has a gap if r²SCAN gives it over 0.3 eV at its one k-point. The others are averaged in, and the mean is unsound if they are the majority.", "By our own rule, a cell is partly crystallised if its cations' strongest Bragg peak is over half a perfect crystal's. Glassy ones have 0.15 to 0.4 of it, and some lie between.", "The hybrid's gaps of these glasses can miss those of real films by about 2 eV either way. Silica's is 9.9 eV against a measured 8.9 (Afanas'ev and Stesmans, 2000)."], "this_stack": {"electron_barrier_ev": 2.571, "hole_barrier_ev": 3.594, "r2scan_gap_at_one_k_point_ev": 2.137}, "mean_of_all_stacks": {"electron_barrier_ev": 2.679, "hole_barrier_ev": 3.487, "percent_with_a_gap": 100.0}, "partly_crystallised": false, "strongest_bragg_peak_of_the_cations": 0.188, "mean_atom_of_the_channel_faces": {"bonds_to_insulator_anions": 2.0, "bonds_to_insulator_cations": 0.0, "bonds_along_the_face": 0.0, "share_with_under_four_bonds": 0.0}, "largest_force_left_ev_angstrom": 0.063, "quench_ps": 13.8, "structure_from_learned_potential": {"lattice_angstrom": [[11.115, 0.0, 0.0], [0.0, 11.115, 0.0], [0.0, 0.0, 32.305]], "sites_fractional": [["Ga", 0.0031, 0.9947, 0.4198], ["Ga", 0.2297, 0.2173, 0.4334], ["Ga", 0.0345, 0.5184, 0.43], ["Ga", 0.2202, 0.739, 0.4287], ["Ga", 0.5198, 0.0185, 0.4329], ["Ga", 0.7258, 0.2424, 0.4275], ["Ga", 0.5225, 0.5224, 0.4356], ["Ga", 0.7983, 0.7843, 0.4307], ["P", 0.1344, 0.369, 0.3904], ["As", 0.3749, 0.1184, 0.3875], ["P", 0.1253, 0.8709, 0.3811], ["As", 0.378, 0.6284, 0.3915], ["P", 0.6212, 0.384, 0.3886], ["As", 0.8733, 0.135, 0.3856], ["P", 0.6335, 0.8772, 0.3926], ["As", 0.8858, 0.6279, 0.3876], ["Ga", 0.0087, 0.2557, 0.3445], ["Ga", 0.2482, 0.9994, 0.3424], ["Ga", 0.0023, 0.7487, 0.3412], ["Ga", 0.2535, 0.4994, 0.3466], ["Ga", 0.5016, 0.2522, 0.3449], ["Ga", 0.7445, 0.0018, 0.3449], ["Ga", 0.5077, 0.7516, 0.3472], ["Ga", 0.7487, 0.5037, 0.3453], ["P", 0.125, 0.125, 0.3011], ["As", 0.375, 0.375, 0.3011], ["P", 0.125, 0.625, 0.3011], ["As", 0.375, 0.875, 0.3011], ["P", 0.625, 0.125, 0.3011], ["As", 0.875, 0.375, 0.3011], ["P", 0.625, 0.625, 0.3011], ["As", 0.875, 0.875, 0.3011], ["Ga", 0.0044, 0.0, 0.2581], ["Ga", 0.2456, 0.25, 0.2581], ["Ga", 0.0044, 0.5, 0.2581], ["Ga", 0.2456, 0.75, 0.2581], ["Ga", 0.5044, 0.0, 0.2581], ["Ga", 0.7456, 0.25, 0.2581], ["Ga", 0.5044, 0.5, 0.2581], ["Ga", 0.7456, 0.75, 0.2581], ["P", 0.125, 0.375, 0.215], ["As", 0.375, 0.125, 0.215], ["P", 0.125, 0.875, 0.215], ["As", 0.375, 0.625, 0.215], ["P", 0.625, 0.375, 0.215], ["As", 0.875, 0.125, 0.215], ["P", 0.625, 0.875, 0.215], ["As", 0.875, 0.625, 0.215], ["Ga", 0.0044, 0.25, 0.172], ["Ga", 0.2456, 0.0, 0.172], ["Ga", 0.0044, 0.75, 0.172], ["Ga", 0.2456, 0.5, 0.172], ["Ga", 0.5044, 0.25, 0.172], ["Ga", 0.7456, 0.0, 0.172], ["Ga", 0.5044, 0.75, 0.172], ["Ga", 0.7456, 0.5, 0.172], ["P", 0.125, 0.125, 0.129], ["As", 0.375, 0.375, 0.129], ["P", 0.125, 0.625, 0.129], ["As", 0.375, 0.875, 0.129], ["P", 0.625, 0.125, 0.129], ["As", 0.875, 0.375, 0.129], ["P", 0.625, 0.625, 0.129], ["As", 0.875, 0.875, 0.129], ["Ga", 0.0061, 0.9951, 0.0877], ["Ga", 0.2506, 0.2473, 0.0843], ["Ga", 0.0163, 0.4906, 0.0836], ["Ga", 0.2498, 0.7448, 0.0849], ["Ga", 0.508, 0.9984, 0.0848], ["Ga", 0.7505, 0.2437, 0.0879], ["Ga", 0.4985, 0.5036, 0.0845], ["Ga", 0.7486, 0.7475, 0.0883], ["P", 0.1426, 0.3687, 0.0347], ["As", 0.3788, 0.1215, 0.0401], ["P", 0.1197, 0.863, 0.0451], ["As", 0.3811, 0.6352, 0.0359], ["P", 0.6195, 0.3602, 0.0481], ["As", 0.8877, 0.1267, 0.0461], ["P", 0.6383, 0.8718, 0.0439], ["As", 0.8768, 0.6198, 0.0455], ["Ga", 0.0424, 0.2061, 0.9981], ["Ga", 0.2379, 0.9891, 0.0041], ["Ga", 0.9812, 0.7554, 0.0008], ["Ga", 0.2885, 0.4807, 0.9902], ["Ga", 0.4986, 0.2625, 0.997], ["Ga", 0.7783, 0.9868, 0.0042], ["Ga", 0.5452, 0.7451, 0.9943], ["Ga", 0.7373, 0.4921, 0.0114], ["O", 0.0681, 0.6849, 0.792], ["Si", 0.6398, 0.0841, 0.6174], ["O", 0.1829, 0.0707, 0.7654], ["Si", 0.3585, 0.0917, 0.5981], ["O", 0.476, 0.7584, 0.6068], ["O", 0.6434, 0.2556, 0.7667], ["O", 0.1504, 0.849, 0.7382], ["O", 0.9544, 0.2367, 0.6553], ["O", 0.8967, 0.087, 0.509], ["O", 0.5702, 0.0404, 0.7808], ["Hf", 0.8275, 0.2035, 0.6956], ["O", 0.0414, 0.6169, 0.8712], ["Hf", 0.9515, 0.9059, 0.9188], ["O", 0.5249, 0.2207, 0.5242], ["O", 0.2406, 0.5053, 0.9357], ["O", 0.5492, 0.6314, 0.6782], ["O", 0.6211, 0.6453, 0.4564], ["O", 0.5811, 0.8112, 0.9447], ["Si", 0.92, 0.2087, 0.911], ["O", 0.2314, 0.2833, 0.9339], ["O", 0.5227, 0.4185, 0.7227], ["O", 0.4285, 0.5929, 0.5487], ["Hf", 0.5046, 0.0025, 0.725], ["Si", 0.9727, 0.5865, 0.9138], ["O", 0.8746, 0.8108, 0.576], ["Hf", 0.2446, 0.5703, 0.5439], ["Si", 0.6416, 0.1495, 0.8026], ["Si", 0.0744, 0.7261, 0.7432], ["O", 0.4616, 0.6, 0.921], ["O", 0.56, 0.2148, 0.842], ["O", 0.317, 0.9504, 0.6051], ["O", 0.7094, 0.0121, 0.9543], ["O", 0.6426, 0.1174, 0.453], ["O", 0.2583, 0.7541, 0.6456], ["O", 0.9094, 0.3608, 0.5382], ["O", 0.2023, 0.7387, 0.5424], ["Si", 0.0761, 0.0969, 0.7989], ["O", 0.0946, 0.104, 0.4551], ["O", 0.5889, 0.9766, 0.8855], ["Si", 0.2757, 0.8832, 0.9224], ["O", 0.2629, 0.8541, 0.4651], ["O", 0.1255, 0.4516, 0.5235], ["O", 0.4144, 0.4381, 0.6522], ["O", 0.807, 0.7366, 0.4892], ["O", 0.7495, 0.5146, 0.5092], ["O", 0.0781, 0.331, 0.5925], ["O", 0.9422, 0.752, 0.726], ["Hf", 0.4928, 0.1176, 0.8963], ["O", 0.8143, 0.3011, 0.8974], ["O", 0.1444, 0.0935, 0.9731], ["O", 0.0811, 0.9661, 0.5232], ["O", 0.1389, 0.9384, 0.913], ["Si", 0.8605, 0.7354, 0.6191], ["O", 0.1379, 0.6264, 0.7144], ["O", 0.8321, 0.5493, 0.9068], ["O", 0.1378, 0.6205, 0.4557], ["O", 0.982, 0.8436, 0.8617], ["O", 0.4465, 0.4162, 0.9744], ["Si", 0.7757, 0.4212, 0.9231], ["O", 0.9926, 0.7087, 0.9434], ["O", 0.6635, 0.4391, 0.6586], ["O", 0.983, 0.985, 0.7973], ["O", 0.2337, 0.886, 0.8133], ["Hf", 0.3292, 0.5544, 0.8816], ["O", 0.3154, 0.2384, 0.4811], ["O", 0.4915, 0.4481, 0.4841], ["O", 0.6293, 0.4292, 0.9197], ["O", 0.4519, 0.8898, 0.6695], ["O", 0.352, 0.2063, 0.8645], ["Si", 0.6639, 0.9096, 0.922], ["Hf", 0.276, 0.3711, 0.622], ["Hf", 0.1457, 0.771, 0.8459], ["O", 0.6886, 0.1492, 0.6596], ["O", 0.1064, 0.4304, 0.658], ["Hf", 0.5103, 0.4065, 0.5413], ["O", 0.6171, 0.5865, 0.9821], ["O", 0.6427, 0.8812, 0.711], ["O", 0.3046, 0.8689, 0.9707], ["Hf", 0.2675, 0.8924, 0.5217], ["Si", 0.4932, 0.7239, 0.5565], ["O", 0.4332, 0.4289, 0.8553], ["Si", 0.053, 0.3419, 0.5429], ["Si", 0.839, 0.4058, 0.4971], ["O", 0.9288, 0.43, 0.4604], ["O", 0.4356, 0.0275, 0.4826], ["O", 0.3452, 0.01, 0.9077], ["O", 0.7623, 0.1042, 0.8233], ["O", 0.524, 0.1901, 0.9482], ["O", 0.05, 0.2632, 0.8962], ["O", 0.8831, 0.3347, 0.7335], ["O", 0.6288, 0.6966, 0.5407], ["O", 0.7506, 0.6314, 0.6148], ["O", 0.8078, 0.4077, 0.9713], ["Si", 0.0432, 0.0955, 0.5036], ["Hf", 0.1948, 0.1323, 0.8993], ["O", 0.7143, 0.9517, 0.518], ["O", 0.4327, 0.8322, 0.5331], ["Si", 0.3666, 0.8382, 0.6331], ["Hf", 0.138, 0.6238, 0.6543], ["Si", 0.5102, 0.29, 0.7456], ["O", 0.4168, 0.3007, 0.7852], ["O", 0.8637, 0.0483, 0.7182], ["Hf", 0.8757, 0.8897, 0.5199], ["O", 0.0952, 0.2137, 0.525], ["O", 0.2534, 0.623, 0.8313], ["Hf", 0.7068, 0.127, 0.5167], ["Hf", 0.8214, 0.8792, 0.7271], ["O", 0.348, 0.3798, 0.5651], ["O", 0.9183, 0.0699, 0.8933], ["O", 0.7551, 0.2908, 0.484], ["O", 0.3674, 0.9284, 0.7481], ["Si", 0.9956, 0.3599, 0.6341], ["Si", 0.4311, 0.2984, 0.8349], ["O", 0.2795, 0.1913, 0.6214], ["O", 0.9996, 0.2129, 0.7878], ["O", 0.9233, 0.1977, 0.9602], ["O", 0.9119, 0.8963, 0.4537], ["O", 0.1375, 0.1052, 0.8441], ["Si", 0.9748, 0.3484, 0.7722], ["O", 0.7769, 0.8562, 0.7856], ["O", 0.9037, 0.8914, 0.9806], ["O", 0.2195, 0.5451, 0.6026], ["O", 0.0274, 0.4619, 0.9333], ["O", 0.8742, 0.4339, 0.6217], ["O", 0.7088, 0.1392, 0.5771], ["O", 0.1867, 0.4262, 0.8668], ["O", 0.8042, 0.8044, 0.6598], ["Si", 0.5339, 0.4868, 0.6779], ["Si", 0.7353, 0.4824, 0.6172], ["O", 0.6505, 0.4358, 0.5794], ["Hf", 0.6162, 0.7935, 0.6565], ["Si", 0.6951, 0.6464, 0.4994], ["Si", 0.5384, 0.508, 0.9473], ["O", 0.473, 0.1782, 0.7163], ["O", 0.9874, 0.6757, 0.6309], ["Si", 0.4036, 0.1512, 0.5065], ["Si", 0.2345, 0.9342, 0.7661], ["Hf", 0.8429, 0.9442, 0.8311], ["O", 0.3313, 0.0911, 0.547], ["O", 0.1084, 0.4118, 0.7661], ["O", 0.2775, 0.7625, 0.8944], ["O", 0.4962, 0.1171, 0.6098], ["O", 0.9339, 0.4323, 0.8118], ["O", 0.646, 0.9397, 0.62], ["Hf", 0.0962, 0.5102, 0.817], ["O", 0.7831, 0.8627, 0.8962], ["Si", 0.144, 0.387, 0.9142]]}, "structure_after_r2scan": {"lattice_angstrom": [[11.115, 0.0, 0.0], [0.0, 11.115, 0.0], [0.0, 0.0, 32.305]], "sites_fractional": [["Ga", 0.9993, 0.9945, 0.4199], ["Ga", 0.2236, 0.2187, 0.4325], ["Ga", 0.034, 0.5189, 0.4323], ["Ga", 0.217, 0.7404, 0.4301], ["Ga", 0.5166, 0.0202, 0.4321], ["Ga", 0.7233, 0.244, 0.4265], ["Ga", 0.5193, 0.5227, 0.4346], ["Ga", 0.7924, 0.7856, 0.4306], ["P", 0.1312, 0.3714, 0.3905], ["As", 0.371, 0.12, 0.3871], ["P", 0.1229, 0.8705, 0.3815], ["As", 0.3747, 0.6307, 0.3917], ["P", 0.6191, 0.3853, 0.3877], ["As", 0.8713, 0.1356, 0.3855], ["P", 0.6309, 0.8782, 0.3921], ["As", 0.8855, 0.6289, 0.389], ["Ga", 0.0079, 0.2554, 0.3443], ["Ga", 0.2468, 0.9985, 0.3424], ["Ga", 0.0013, 0.7475, 0.3414], ["Ga", 0.2519, 0.5005, 0.3465], ["Ga", 0.5008, 0.2517, 0.3447], ["Ga", 0.7436, 0.0017, 0.3447], ["Ga", 0.5069, 0.7513, 0.3469], ["Ga", 0.7495, 0.5043, 0.3454], ["P", 0.125, 0.125, 0.3011], ["As", 0.375, 0.375, 0.3011], ["P", 0.125, 0.625, 0.3011], ["As", 0.375, 0.875, 0.3011], ["P", 0.625, 0.125, 0.3011], ["As", 0.875, 0.375, 0.3011], ["P", 0.625, 0.625, 0.3011], ["As", 0.875, 0.875, 0.3011], ["Ga", 0.0044, 0.0, 0.2581], ["Ga", 0.2456, 0.25, 0.2581], ["Ga", 0.0044, 0.5, 0.2581], ["Ga", 0.2456, 0.75, 0.2581], ["Ga", 0.5044, 0.0, 0.2581], ["Ga", 0.7456, 0.25, 0.2581], ["Ga", 0.5044, 0.5, 0.2581], ["Ga", 0.7456, 0.75, 0.2581], ["P", 0.125, 0.375, 0.215], ["As", 0.375, 0.125, 0.215], ["P", 0.125, 0.875, 0.215], ["As", 0.375, 0.625, 0.215], ["P", 0.625, 0.375, 0.215], ["As", 0.875, 0.125, 0.215], ["P", 0.625, 0.875, 0.215], ["As", 0.875, 0.625, 0.215], ["Ga", 0.0044, 0.25, 0.172], ["Ga", 0.2456, 0.0, 0.172], ["Ga", 0.0044, 0.75, 0.172], ["Ga", 0.2456, 0.5, 0.172], ["Ga", 0.5044, 0.25, 0.172], ["Ga", 0.7456, 0.0, 0.172], ["Ga", 0.5044, 0.75, 0.172], ["Ga", 0.7456, 0.5, 0.172], ["P", 0.125, 0.125, 0.129], ["As", 0.375, 0.375, 0.129], ["P", 0.125, 0.625, 0.129], ["As", 0.375, 0.875, 0.129], ["P", 0.625, 0.125, 0.129], ["As", 0.875, 0.375, 0.129], ["P", 0.625, 0.625, 0.129], ["As", 0.875, 0.875, 0.129], ["Ga", 0.0023, 0.9989, 0.0874], ["Ga", 0.2483, 0.2487, 0.084], ["Ga", 0.0131, 0.4935, 0.0835], ["Ga", 0.2462, 0.7476, 0.0847], ["Ga", 0.5055, 0.0009, 0.0849], ["Ga", 0.7473, 0.247, 0.0874], ["Ga", 0.4954, 0.5064, 0.0843], ["Ga", 0.7469, 0.7488, 0.0879], ["P", 0.1371, 0.3718, 0.035], ["As", 0.3756, 0.1229, 0.0395], ["P", 0.1145, 0.8658, 0.0448], ["As", 0.3748, 0.6372, 0.0357], ["P", 0.6146, 0.3633, 0.0473], ["As", 0.8832, 0.1302, 0.0453], ["P", 0.6332, 0.8732, 0.0442], ["As", 0.8733, 0.6219, 0.0442], ["Ga", 0.036, 0.2129, 0.9971], ["Ga", 0.2306, 0.9935, 0.0038], ["Ga", 0.9755, 0.7608, 0.9996], ["Ga", 0.2779, 0.4846, 0.9895], ["Ga", 0.4908, 0.2674, 0.9962], ["Ga", 0.771, 0.9897, 0.0046], ["Ga", 0.5346, 0.7491, 0.9946], ["Ga", 0.7291, 0.4979, 0.0104], ["O", 0.0554, 0.6948, 0.7905], ["Si", 0.6251, 0.0903, 0.6163], ["O", 0.1541, 0.0845, 0.7653], ["Si", 0.3441, 0.097, 0.5963], ["O", 0.4619, 0.7638, 0.6051], ["O", 0.6237, 0.2606, 0.7652], ["O", 0.1204, 0.8645, 0.7361], ["O", 0.9351, 0.2444, 0.6569], ["O", 0.8855, 0.0931, 0.5073], ["O", 0.5466, 0.0472, 0.7793], ["Hf", 0.8062, 0.2114, 0.6966], ["O", 0.0261, 0.6262, 0.8694], ["Hf", 0.9364, 0.9147, 0.9183], ["O", 0.5151, 0.2256, 0.5232], ["O", 0.2276, 0.5132, 0.9352], ["O", 0.5318, 0.6383, 0.6771], ["O", 0.6182, 0.6469, 0.4546], ["O", 0.5702, 0.8185, 0.9455], ["Si", 0.9077, 0.2183, 0.9096], ["O", 0.2105, 0.2921, 0.9349], ["O", 0.5044, 0.4256, 0.7216], ["O", 0.4115, 0.5971, 0.5478], ["Hf", 0.4829, 0.0107, 0.7232], ["Si", 0.9573, 0.5958, 0.912], ["O", 0.8591, 0.8181, 0.5759], ["Hf", 0.2277, 0.5752, 0.5413], ["Si", 0.6199, 0.1548, 0.8014], ["Si", 0.0526, 0.7365, 0.7418], ["O", 0.4472, 0.6069, 0.9214], ["O", 0.5393, 0.2211, 0.8404], ["O", 0.3024, 0.9549, 0.6027], ["O", 0.7025, 0.018, 0.9546], ["O", 0.6387, 0.1198, 0.4513], ["O", 0.2431, 0.7582, 0.6429], ["O", 0.8943, 0.3592, 0.5382], ["O", 0.1856, 0.7437, 0.5425], ["Si", 0.0518, 0.1065, 0.8008], ["O", 0.0869, 0.1072, 0.4551], ["O", 0.5739, 0.9848, 0.8863], ["Si", 0.2612, 0.8905, 0.9218], ["O", 0.2491, 0.8612, 0.4658], ["O", 0.108, 0.4534, 0.5241], ["O", 0.3985, 0.4453, 0.6506], ["O", 0.7977, 0.7417, 0.4895], ["O", 0.7448, 0.5204, 0.509], ["O", 0.0609, 0.332, 0.5934], ["O", 0.9165, 0.7551, 0.7273], ["Hf", 0.4754, 0.1244, 0.8952], ["O", 0.8008, 0.3092, 0.8961], ["O", 0.138, 0.0989, 0.9728], ["O", 0.0675, 0.9712, 0.5234], ["O", 0.1233, 0.9434, 0.9135], ["Si", 0.8442, 0.7433, 0.6189], ["O", 0.119, 0.6401, 0.7125], ["O", 0.8171, 0.5579, 0.9049], ["O", 0.1426, 0.6171, 0.4587], ["O", 0.9661, 0.8525, 0.8611], ["O", 0.4356, 0.4208, 0.9738], ["Si", 0.7616, 0.4296, 0.9215], ["O", 0.9774, 0.7166, 0.9417], ["O", 0.6469, 0.446, 0.6578], ["O", 0.9583, 0.9952, 0.7974], ["O", 0.2137, 0.8946, 0.8101], ["Hf", 0.3153, 0.5647, 0.8809], ["O", 0.3084, 0.2428, 0.4798], ["O", 0.485, 0.4542, 0.484], ["O", 0.6152, 0.4365, 0.9186], ["O", 0.4345, 0.8959, 0.6677], ["O", 0.3322, 0.2161, 0.8642], ["Si", 0.6506, 0.918, 0.9226], ["Hf", 0.2606, 0.3761, 0.6205], ["Hf", 0.1301, 0.7812, 0.8448], ["O", 0.6704, 0.1562, 0.6588], ["O", 0.0899, 0.4376, 0.6577], ["Hf", 0.4968, 0.4104, 0.5409], ["O", 0.6067, 0.5914, 0.9816], ["O", 0.623, 0.8885, 0.7106], ["O", 0.2944, 0.8736, 0.9695], ["Hf", 0.2521, 0.8966, 0.5226], ["Si", 0.4787, 0.7269, 0.5549], ["O", 0.4172, 0.4373, 0.8542], ["Si", 0.0378, 0.3428, 0.5438], ["Si", 0.8299, 0.4088, 0.4966], ["O", 0.9228, 0.4309, 0.4605], ["O", 0.4326, 0.0324, 0.4815], ["O", 0.329, 0.0174, 0.9066], ["O", 0.7392, 0.1094, 0.8228], ["O", 0.5094, 0.1944, 0.9468], ["O", 0.0363, 0.2742, 0.8934], ["O", 0.8637, 0.3396, 0.7352], ["O", 0.614, 0.6983, 0.539], ["O", 0.7356, 0.6383, 0.6143], ["O", 0.7964, 0.4147, 0.9694], ["Si", 0.0321, 0.1005, 0.5031], ["Hf", 0.1778, 0.1406, 0.9], ["O", 0.7038, 0.9575, 0.5167], ["O", 0.4179, 0.8344, 0.5311], ["Si", 0.3515, 0.8427, 0.631], ["Hf", 0.122, 0.6289, 0.6524], ["Si", 0.4905, 0.2974, 0.7445], ["O", 0.3975, 0.3086, 0.7842], ["O", 0.8415, 0.0562, 0.7187], ["Hf", 0.865, 0.8954, 0.5195], ["O", 0.0846, 0.2169, 0.5254], ["O", 0.2386, 0.6327, 0.8305], ["Hf", 0.6965, 0.1327, 0.5157], ["Hf", 0.7999, 0.8864, 0.7281], ["O", 0.3341, 0.3829, 0.5642], ["O", 0.9024, 0.079, 0.8925], ["O", 0.7439, 0.2967, 0.4826], ["O", 0.3377, 0.9468, 0.7434], ["Si", 0.9787, 0.3656, 0.6348], ["Si", 0.4116, 0.3065, 0.8341], ["O", 0.2641, 0.1957, 0.6195], ["O", 0.9759, 0.2257, 0.7937], ["O", 0.9183, 0.2074, 0.9586], ["O", 0.9061, 0.8974, 0.4534], ["O", 0.1188, 0.105, 0.8452], ["Si", 0.9543, 0.3577, 0.774], ["O", 0.7534, 0.8645, 0.7861], ["O", 0.8972, 0.8977, 0.9809], ["O", 0.2014, 0.5476, 0.6002], ["O", 0.0131, 0.4727, 0.932], ["O", 0.8588, 0.4408, 0.6214], ["O", 0.6968, 0.144, 0.5764], ["O", 0.173, 0.4369, 0.8662], ["O", 0.7876, 0.8125, 0.6594], ["Si", 0.517, 0.4937, 0.6769], ["Si", 0.7201, 0.4894, 0.6166], ["O", 0.6369, 0.4429, 0.5784], ["Hf", 0.6003, 0.8008, 0.6559], ["Si", 0.6863, 0.6497, 0.4987], ["Si", 0.5259, 0.5146, 0.947], ["O", 0.4537, 0.1865, 0.7147], ["O", 0.9718, 0.6843, 0.6306], ["Si", 0.3959, 0.1545, 0.5051], ["Si", 0.2071, 0.9486, 0.7638], ["Hf", 0.8209, 0.9501, 0.8318], ["O", 0.3203, 0.0954, 0.5451], ["O", 0.0896, 0.4157, 0.766], ["O", 0.264, 0.7718, 0.8928], ["O", 0.4815, 0.1229, 0.6079], ["O", 0.9169, 0.4498, 0.8115], ["O", 0.6301, 0.946, 0.6192], ["Hf", 0.0831, 0.5207, 0.8154], ["O", 0.7675, 0.8707, 0.8955], ["Si", 0.129, 0.3975, 0.9134]]}, "definitions": "The barrier for holes is the channel's valence edge less the insulator's, and that for electrons is the insulator's conduction edge less the channel's. By our own rule, the glass's valence edge passes over one filled level for every 20 anions, which in oxides usually puts it 0.2 to 0.7 eV under the highest, and with nitrogen can put it further. Its conduction edge passes over up to as many empty levels that are spread over fewer than ten atoms.", "run_times": ["r²SCAN and HSE06 on the channel's crystal in our DFT code (8 atoms): 49 s on 16 vCPUs (AMD EPYC).", "melt, quench and vibrations of the glass with PET-MAD, 6 runs (105 atoms): 2,410 to 2,754 s each on 4 vCPUs (AMD EPYC).", "r²SCAN relaxation of the glass in our DFT code, 6 runs (105 atoms): 123 to 707 s each on 16 vCPUs (AMD EPYC, Intel Xeon).", "levels of the glass in our DFT code, once with HSE06 and twice with dielectric-dependent PBE0, 6 runs (105 atoms): 325 to 522 s each on 16 vCPUs (AMD EPYC).", "melt and quench of the insulator on the channel with PET-MAD, 10 runs (235 atoms): 543 to 1,776 s each on 16 vCPUs (AMD EPYC, Intel Xeon).", "r²SCAN relaxation of the stack in our DFT code, 10 runs (235 atoms): 222 to 761 s each on 16 vCPUs (AMD EPYC, Intel Xeon)."]}